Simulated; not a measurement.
{"formula": "CsTl2InCl4", "space_group": "P2/m", "property": "relaxed structure and formation energy", "method": {"name": "r²SCAN+rVV10", "program": "our DFT code"}, "notes": ["A learned potential took the relaxation's first steps, and DFT finished it. No distortion of lower symmetry was looked for, except any that an order of spins or orbitals brings, so the crystal may be unstable against one.", "The values with spin–orbit coupling rest on a further run, with no atom moved. All the others leave it out. In our tests on six compounds, our DFT code and VASP differed by 0.01 eV per atom on average in the coupling's effect on the formation energy.", "The hull is built from a list of measured and predicted phases of these elements, in the same method. Most of those were relaxed by a learned potential and then loosely by DFT, which in a few left the potential's cell as it was.", "Without spin–orbit coupling, which lowers free atoms of Tl, Pb, Bi and Po, the cohesive energy is too high.", "A label such as Tl1 counts that element's sites, in the structure's order.", "The formation energy is relative to bcc Cs, hcp Tl, fcc In and Cl₂ molecules.", "Our list of phases has no other structure of this formula, so none was compared.", "Without spin–orbit coupling, the gap in r²SCAN+rVV10 of a halide of Tl or Pb is typically about 10% too narrow.", "With spin–orbit coupling a gap in r²SCAN+rVV10 is usually too narrow, so it needn't be nearer the real one than the gap without."], "values": {"formation_energy_eV_per_atom": -1.379, "energy_above_hull_meV_per_atom": 93, "cohesive_energy_eV_per_atom": 3.05, "band_gap_eV": 2.52, "gap_is_direct": true, "least_direct_gap_eV": 2.52, "density_g_per_cm3": 4.84, "volume_Å3_per_atom": 34.25, "magnetic_order": "none", "formation_energy_with_spin_orbit_eV_per_atom": -1.332, "band_gap_with_spin_orbit_eV": 2.36, "least_direct_gap_with_spin_orbit_eV": 2.36, "dimensions_of_bonding": 3, "is_polar": false, "nearest_neighbours_Å": {"Tl–Cl": 3.16, "In–Cl": 3.24, "Cs–Cl": 3.33}, "neighbours": {"Cs": "6 Cl (2 at 3.33 and 4 at 3.34 Å) [CsCl₆ octahedron, angles 87 to 93°]", "Tl1": "6 Cl at 3.26 Å [TlCl₆ octahedron, angles 87 to 93°]", "Tl2": "6 Cl at 3.16 Å [TlCl₆ octahedron, angles 86 to 94°]", "In": "6 Cl at 3.24 Å [InCl₆ octahedron, angles 87 to 93°]", "Cl1": "3 Tl (1 at 3.16 and 2 at 3.26 Å), 2 In at 3.24 Å and 1 Cs at 3.33 Å", "Cl2": "3 Tl (2 at 3.16 and 1 at 3.26 Å), 1 In at 3.24 Å and 2 Cs at 3.34 Å"}, "lowest_mixture_of_other_formulas": [{"formula": "TlCl", "space_group": "Pm-3m", "share_of_atoms": 0.5, "formation_energy_eV_per_atom": -1.214, "structure_is_from": "the Materials Project"}, {"formula": "Cs3InCl6", "space_group": "Pbcm", "share_of_atoms": 0.417, "formation_energy_eV_per_atom": -2.076, "structure_is_by_analogy": true}, {"formula": "In", "share_of_atoms": 0.083}], "energy_above_that_mixture_meV_per_atom": 93}, "structure": {"cell": {"a": 7.931, "b": 4.6, "c": 7.968, "beta": 109.52}, "sites": [["Cs", "1a", 0, 0, 0], ["Tl", "1f", 0, 0.5, 0.5], ["Tl", "1g", 0.5, 0, 0.5], ["In", "1e", 0.5, 0.5, 0], ["Cl", "2m", 0.2579, 0, 0.7444], ["Cl", "2n", 0.2654, 0.5, 0.2638]], "relaxed_in": "r²SCAN+rVV10", "before_relaxation": {"source": "a calculated one from the Alexandria database", "space_group": "P2/m", "cell": {"a": 8.116, "b": 4.693, "c": 8.129, "beta": 109.49}, "sites": [["Cs", "1a", 0, 0, 0], ["Tl", "1f", 0, 0.5, 0.5], ["Tl", "1g", 0.5, 0, 0.5], ["In", "1e", 0.5, 0.5, 0], ["Cl", "2m", 0.2581, 0, 0.7463], ["Cl", "2n", 0.2636, 0.5, 0.2624]]}}, "notes_on_the_results": {"notes": ["Through its 6 Cl, Tl1 shares edges with 6 Tl and 2 In, and corners with 6 In. Through its 6 Cl, Tl2 shares edges with 6 Tl and 4 In. Through its 6 Cl, In shares edges with 6 Tl and 2 In, and corners with 6 Tl. That count leaves out Cs.", "No moments survive from a start with parallel spins.", "The band gap is direct, at the zone-boundary point k = (0.5, 0.5, −0.5). The conduction bands are as low at Γ, to within 0.01 eV. Here k is in the reciprocal axes of the conventional cell."], "on_the_method": {"known_error": "On compounds with a large volume per atom in our tests, it missed measured formation enthalpies by 0.06 eV per atom and volumes by 1.7% on average. Its competing phases and elements may have used any of our builds. Put on one zero, their energies agreed within 0.13 meV per atom in nine of ten, but about one magnetic run in fifty ended in another state."}}, "run_times": {"relaxation_and_ground_state": ["The learned potential PET-MAD, first guess at the structure, which DFT may not use (8 atoms): 10 s on 4 vCPUs (AMD EPYC).", "Our DFT code, r²SCAN+rVV10 single point, 2 runs (8 atoms, 32 k-points): 13 s and 18 s (spin-polarised) on 4 vCPUs (Intel Xeon).", "Our DFT code, r²SCAN+rVV10 relaxation (8 atoms, 32 k-points, 6 steps): 19 s on 4 vCPUs (Intel Xeon).", "Our DFT code, r²SCAN+rVV10 relaxation (8 atoms, 128 k-points, 4 steps): 6 s on 16 vCPUs (AMD EPYC).", "Our DFT code, r²SCAN+rVV10 single point with band energies (8 atoms, 32 k-points, bands at 100 k-points): 4 s on 16 vCPUs (AMD EPYC).", "Our DFT code, r²SCAN+rVV10 single point with band energies (8 atoms, 32 k-points, bands at 23 k-points): 16 s on 4 vCPUs (Intel Xeon).", "Our DFT code, r²SCAN+rVV10+SOC single point with band energies, 2 runs (8 atoms, 32 k-points): 6 s (with a search for the band edges over many further k-points) and 14 s (bands at 10 k-points) on 16 vCPUs.", "Together these used 13 vCPU-minutes."]}}